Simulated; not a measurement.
{"formula": "Mn3O5", "space_group": "P-1", "property": "plasma frequency and Fermi velocity", "method": {"name": "r²SCAN+U (U = 1.7 eV on Mn)", "program": "The DFT code and BoltzTraP2 26.3.1", "known_error": "In our tests on 28 metals, its plasma frequencies missed the measured ones by 13% in the median and were mostly too high, most of all in the magnets Fe and FeSn, at 1.7 and 2.6 times the measured."}, "notes": ["BoltzTraP2 interpolated the bands from 1838 irreducible k-points. The sums over the Fermi surface are at 300 K, without spin–orbit coupling. The plasma frequency is Drude's, unscreened. All electrons are taken to have one mean free path λ, which isn't calculated. Correlations that make electrons heavier are left out.", "These figures depend on the U, and this method can leave a real Mott insulator metallic.", "These are the figures of the magnetic order that is given, and can change much with that order.", "The remaining notes are on the crystal's structure and ground state.", "r²SCAN+U can choose the wrong magnetic order, or give one to a crystal that really has none."], "caution": "Some of these results are doubtful; see the notes after them.", "values": {"plasma_frequency_eV": 1.39, "rms_fermi_velocity_1e5_m_per_s": 1.76, "resistivity_times_mean_free_path_1e-16_ohm_m2": 48.3, "lowest_plasma_frequency_eV": 1.16, "highest_plasma_frequency_eV": 1.63, "resistivity_times_mean_free_path_along_best_axis_1e-16_ohm_m2": 34.9, "resistivity_times_mean_free_path_along_worst_axis_1e-16_ohm_m2": 68.9, "spin_polarisation_of_current_percent": 100}, "structure": {"cell": {"a": 5.017, "b": 5.43, "c": 7.298, "alpha": 108.82, "beta": 93.46, "gamma": 115.32}, "sites": [["Mn", "1a", 0, 0, 0], ["Mn", "1b", 0, 0, 0.5], ["Mn", "2i", 0.3735, 0.7327, 0.2822], ["Mn", "2i", 0.3712, 0.7633, 0.7884], ["O", "2i", 0.02, 0.3679, 0.1571], ["O", "2i", 0.2123, 0.9976, 0.2348], ["O", "2i", 0.2684, 0.8572, 0.5686], ["O", "2i", 0.3406, 0.3927, 0.6554], ["O", "2i", 0.4059, 0.1643, 0.9551]], "relaxed_in": "r²SCAN+U (U = 1.7 eV on Mn)", "starting_structure": "a guess, made by putting other elements into another crystal's structure, and relaxing or resizing it with learned potentials"}, "ground_state": {"method": "r²SCAN+U", "program": "dft", "energy_above_hull_meV_per_atom": 38, "magnetic_order": "ferromagnetic", "kind_of_order_is_decided_in_this_method": false}, "notes_on_the_results": {"notes": ["The plasma frequency is 1.63 eV at 23° from the normal to the ac plane, 1.33 at 5° from [1−11] and 1.16 at 11° from [10−1], with a root mean square of 1.39.", "The resistivity times λ is 34.9 × 10⁻¹⁶ Ω m² at 23° from the normal to the ac plane, 52.8 along [1−11] and 68.9 at 14° from [10−1], with a harmonic mean of 48.3.", "The mean plasma frequency is 1.39 eV for the majority spin and 0.00 eV for the minority spin, which add in squares. In these sums the two spins have 0.25 and 0.00 states per eV and atom. With one relaxation time, the current's spin polarisation is 100%, in favour of the majority spin.", "In this method it has few carriers, whose number rests on a slight overlap of the bands, so these figures are only rough.", "The remaining notes are on the crystal's structure and ground state.", "The magnetic order is undecided, since the lowest states are too close to rank with confidence.", "The crystal comes out as a metal with its U, which suits insulators: a U favours moments, and an order of charges or orbitals that would open a gap can be missed."]}, "run_times": {"this_property": ["r²SCAN+U single point with band energies, 9 runs (16 atoms, 540 k-points, spin-polarised): from 44 s (bands at 459 k-points) to 93 s (bands at 320 k-points) on 16 vCPUs (AMD EPYC), summing to 9.3 min.", "BoltzTraP2, band interpolation and Boltzmann transport, 3 runs (16 atoms, 4 bands): from 3 s (244 irreducible k-points) to 14 s (1,838 irreducible k-points) on 4 vCPUs (AMD EPYC), summing to 21 s.", "Together these used 2.5 vCPU-hours."]}}